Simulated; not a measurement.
{"formula": "Na2Fe2OSe2", "space_group": "I4/mmm", "property": "lattice thermal conductivity", "of": {"temperature_K": 300}, "method": {"name": "the phonons' Boltzmann equation with three-phonon, four-phonon and isotope scattering but none by spins, and wave-like tunnelling between branches, on forces from r²SCAN", "program": "The DFT code, phono3py 4.13 and FourPhonon 1.3, with our own scripts for the force constants", "known_error": "In our test of r²SCAN near 300 K on 44 crystals that are bonded in three dimensions, it lay typically 13% above single crystals' measured values and 50% above polycrystals', and one in ten was off by a factor of 2. None of those was a metal or a magnet, or held hydrogen."}, "notes": ["The crystal is taken as perfectly ordered, and any mixing of its elements on one kind of site, as in a solid solution, would usually lower the conductivity, and greatly if their masses differ widely.", "The conductivity is a mean over directions, for the perfect lattice as it is at 0 K, whether or not that survives to this temperature.", "The force constants were fitted to the forces in 26 randomly displaced supercells, with Born charges found by perturbation theory with PBEsol+U, on the crystal as relaxed in that, with a U of 3.5 eV on Fe.", "The strongest bonds set the cubic forces' share, which says little of a loosely held atom.", "The carriers' medians are weighted by the heat that each mode carries, and that of the free path needn't be the product of the other two. These medians follow whichever modes still carry the heat, so more scattering can raise them.", "The carriers' speed along a direction is only its part that way, and the figures that name no direction are of the mean.", "Branches are counted from the lowest at each wavevector.", "The phonons' mesh has 1,350 wavevectors, and a listed mode's share of the heat is that of all its equivalent wavevectors together. The modes nearest Γ also stand for the longer waves that the mesh misses, so their shares, and those of the lowest frequencies, depend on the mesh.", "Tunnelling between branches is in the conductivity, and is left out of the shares of the heat and of the medians.", "The heat capacity and the diffusivity too are the vibrations' alone.", "Wavevectors q are in the reciprocal axes of the conventional cell.", "The remaining notes are on the crystal's structure and ground state.", "r²SCAN can choose the wrong magnetic order, or give one to a crystal that really has none.", "r²SCAN puts the magnetic metals Cr, Fe and Co too low in energy beside many of their compounds, so this crystal's energy above the hull may be too high."], "caution": "Some of these results are doubtful; see the notes after them.", "structure": {"cell": {"a": 4.082, "c": 14.649}, "sites": [["Na", "4e", 0, 0, 0.1717], ["Fe", "4c", 0, 0.5, 0], ["O", "2a", 0, 0, 0], ["Se", "4e", 0, 0, 0.376]], "relaxed_in": "r²SCAN", "starting_structure": "a calculated one from the Open Quantum Materials Database"}, "values": {"conductivity_W_per_m_K": 3.2, "conductivity_by_axis_W_per_m_K": {"a": 4.0, "b": 4.0, "c": 1.5}, "isotopically_pure_conductivity_W_per_m_K": 3.2, "conductivity_in_100_nm_grains_W_per_m_K": 2.5, "conductivity_by_axis_within_one_100_nm_grain_W_per_m_K": {"a": 3.2, "b": 3.2, "c": 1.1}, "frequency_below_which_heat_is_carried_in_100_nm_grains_cm-1": {"50%": 71, "90%": 162}, "percent_of_heat_by_the_lowest_three_branches_in_100_nm_grains": 72, "lattice_thermal_diffusivity_mm2_per_s": 1.4, "isochoric_heat_capacity_MJ_per_m3_K": 2.21, "heat_carriers": {"median_free_path_nm": 17, "median_speed_km_per_s": 2.5, "median_lifetime_ps": 6.0, "percent_of_heat_capacity_that_carries_half_the_heat": 1.4}, "heat_carriers_along_the_best_direction": {"median_speed_km_per_s": 2.1, "median_lifetime_ps": 5.9, "percent_of_heat_capacity_that_carries_half_the_heat": 1.0}, "heat_carriers_along_the_worst_direction": {"median_speed_km_per_s": 1.6, "median_lifetime_ps": 9.9, "percent_of_heat_capacity_that_carries_half_the_heat": 0.29}, "frequency_below_which_heat_is_carried_cm-1": {"50%": 66, "90%": 149}, "percent_of_heat_by_frequency_cm-1": {"0 to 20": 7, "20 to 40": 19, "40 to 60": 18, "60 to 80": 18, "80 to 100": 15, "100 to 120": 6, "120 to 140": 4, "140 to 160": 3, "160 to 180": 3, "180 to 200": 1, "over 200": 4}, "percent_of_heat_by_branch": {"1": 22, "2": 24, "3": 31, "4": 4, "5": 2, "6": 2, "7 to 21": 15}, "modes_that_carry_the_most_heat": [{"branch": 3, "at": "q = (2/15, 1/15, 1/3)", "equivalent_wavevectors": 16, "frequency_cm-1": 67, "speed_km_per_s": 4.5, "lifetime_ps": 9.9, "percent_of_heat": 3.2}, {"branch": 3, "at": "q = (1/15, 0, 0)", "equivalent_wavevectors": 4, "frequency_cm-1": 27, "speed_km_per_s": 5.0, "lifetime_ps": 22, "percent_of_heat": 2.9}, {"branch": 3, "at": "q = (1/15, 1/15, 1/3)", "equivalent_wavevectors": 8, "frequency_cm-1": 48, "speed_km_per_s": 4.5, "lifetime_ps": 13, "percent_of_heat": 2.6}, {"branch": 3, "at": "q = (1/15, 0, 1/3)", "equivalent_wavevectors": 8, "frequency_cm-1": 39, "speed_km_per_s": 3.8, "lifetime_ps": 13, "percent_of_heat": 2.3}, {"branch": 1, "at": "q = (1/15, 0, 0)", "equivalent_wavevectors": 4, "frequency_cm-1": 13, "speed_km_per_s": 2.4, "lifetime_ps": 78, "percent_of_heat": 2.2}, {"branch": 1, "at": "q = (1/15, 0, 1/3)", "equivalent_wavevectors": 8, "frequency_cm-1": 24, "speed_km_per_s": 2.8, "lifetime_ps": 23, "percent_of_heat": 2.0}, {"branch": 3, "at": "q = (1/15, 1/15, 0)", "equivalent_wavevectors": 4, "frequency_cm-1": 42, "speed_km_per_s": 5.3, "lifetime_ps": 15, "percent_of_heat": 2.0}, {"branch": 3, "at": "q = (2/15, 1/15, 0)", "equivalent_wavevectors": 8, "frequency_cm-1": 64, "speed_km_per_s": 4.9, "lifetime_ps": 9.5, "percent_of_heat": 1.8}], "heat_capacity_weighted_anharmonic_linewidth_percent_of_frequency": 2.5, "cubic_forces_at_classical_thermal_displacements_percent_of_harmonic": 22, "four_phonon_percent_of_heat_carrying_phonons_scattering": 15, "tunnelling_percent_of_conductivity": 5}, "ground_state": {"method": "r²SCAN", "program": "dft", "energy_above_hull_meV_per_atom": 59, "magnetic_order": "antiferromagnetic"}, "notes_on_the_results": {"notes": ["The forces are those of the antiferromagnetic state that was calculated, at 0 K. Its spins then have less symmetry than the crystal, so the fit averages the force constants over their domains, and misses the harmonic forces by 8.3%. Heat that the spins carry is left out, and so is their scattering of phonons. That scattering would lower the lattice's part, above all where the spins are disordered. In our test at 300 K, MnF₂, MnO and MnTe, and NiO and Fe₂O₃ with a U, came out at 0.7 to 1.4 times their measured conductivities, but Cr₂O₃ at 3.4 times.", "The conductivity would be 24% higher without four-phonon scattering, and unchanged in the relaxation-time approximation.", "Our own correction for the longest sound waves, which phono3py's mesh samples poorly, gives 9% of the conductivity.", "The grains' walls are taken to scatter every phonon. The conductivity in grains includes 0.17 W/(m K) of tunnelling, which was calculated again with the walls' scattering added to the modes' widths. The values by axis within one grain include tunnelling.", "Tunnelling isn't calculated again for the mean values without four-phonon scattering and with one isotope of each element, but is held at 0.17 W/(m K).", "By the fitted force constants, the lowest optical mode at Γ is 101 cm⁻¹, moving the atoms mostly perpendicular to c, with 79% of its kinetic energy on Se and 21% on Na; and the lowest mode of the waves that double the cell, at the zone-boundary point q = (0, 0, 1), is 35 cm⁻¹, moving the atoms mostly perpendicular to c, with 44% of its kinetic energy on Se and 42% on Fe. Under 40 cm⁻¹ the fit can be off by tens of cm⁻¹, and can hide a weak instability. A mode can be low because its atoms are heavy, so these shares needn't show which atom is held most loosely.", "A separate calculation of its harmonic spectrum, by frozen waves, found no imaginary mode at its own wavevectors.", "The remaining notes are on the crystal's structure and ground state.", "Without a U, the gap in r²SCAN of a compound with moments on an open d shell can be several times too narrow."]}, "run_times": {"this_property": ["Drawing of randomly displaced supercells: 2 s on 4 vCPUs (Intel Xeon).", "r²SCAN single point, 30 runs (spin-polarised): from 31 s (84 atoms, 4 k-points) to 5.5 min (140 atoms, 4 k-points) on 16 vCPUs, summing to 71 min.", "PBEsol+U single point, 2 runs (28 atoms, 18 k-points, spin-polarised): 25 to 28 s each on 4 vCPUs (Intel Xeon).", "PBEsol+U single point (28 atoms, 100 k-points, spin-polarised): 26 s on 16 vCPUs (Intel Xeon).", "PBEsol+U search for the lowest filling of the orbitals (28 atoms, 9 k-points, spin-polarised, light settings): 1.9 min on 4 vCPUs (Intel Xeon).", "PBEsol+U relaxation (28 atoms, 18 k-points, spin-polarised, 5 steps): 21 s on 16 vCPUs (Intel Xeon).", "PBEsol+U single point with band energies, 5 runs (28 atoms, 100 k-points, spin-polarised): from 25 s (bands at 21 k-points) to 43 s (bands at 8 k-points) on 16 vCPUs, summing to 3.1 min.", "PBEsol+U DFPT permittivity and Born charges with their ground state (28 atoms, 36 k-points, further k-points of its own for the field's response, spin-polarised): 2.7 min on 16 vCPUs (AMD EPYC).", "phono3py and FourPhonon, phonon Boltzmann transport with three-phonon scattering and randomly sampled four-phonon processes, after a fit of force constants to given forces (7 atoms, 1,350 three-phonon q-points): 5.0 min on 16 vCPUs (AMD EPYC).", "Together these used 22 vCPU-hours."]}}